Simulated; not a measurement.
{"formula": "RbCuCl3", "space_group": "C2/c", "property": "altermagnetism and spin splitting", "method": {"name": "r²SCAN+U+rVV10 (U = 3 eV on Cu)", "program": "dft", "known_error": "Its classing of a given order agreed with a second analysis for all 137 antiferromagnets in our tests, so it is as sure as the calculated order and structure."}, "notes": ["The remaining notes are on the crystal's structure and ground state.", "In our tests on five chlorides and bromides, the gap in r²SCAN with a U was up to 1.5 eV too narrow.", "r²SCAN+U+rVV10 can choose the wrong magnetic order, or give one to a crystal that really has none.", "With a U, an order of the d orbitals can distort a crystal far more than it really does."], "values": {"is_altermagnet": false, "largest_spin_moment_within_a_sphere_μB": 0.59, "best_other_order_less_best_altermagnet_meV_per_magnetic_atom": -9.6}, "structure": {"cell": {"a": 6.92, "b": 11.737, "c": 6.075, "beta": 90.17}, "sites": [["Rb", "4e", 0, 0.336, 0.25], ["Cu", "4a", 0, 0, 0], ["Cl", "4e", 0, 0.8469, 0.25], ["Cl", "8f", 0.2457, 0.0847, 0.1951]], "relaxed_in": "r²SCAN+U+rVV10 (U = 3 eV on Cu)", "starting_structure": "a calculated one from the Materials Project"}, "ground_state": {"method": "r²SCAN+U+rVV10", "program": "dft", "energy_above_hull_meV_per_atom": 0, "magnetic_order": "antiferromagnetic"}, "notes_on_the_results": {"notes": ["In the calculated order, spins are parallel out to 6.08 Å, and opposed in all of the Cu–Cu pairs at 6.81 Å and in none at 6.92 Å. The real crystal's pattern can be another.", "It isn't an altermagnet, since a translation takes one spin's atoms to the other's, which makes the two spins' bands the same at every k-point. Of the orders that were searched, the best altermagnet lies 9.6 meV per Cu higher. That compares the best order of each sort on the structure and k-points of the search's rougher runs, and so leaves out what each gains by relaxing.", "The remaining notes are on the crystal's structure and ground state.", "The crystal's relaxation began in space group P6_3/mmc with 10 atoms in the primitive cell, and didn't keep that symmetry."]}}